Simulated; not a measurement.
{"formula": "W3Ga", "space_group": "Pm-3n", "property": "Bader charges", "method": {"name": "r²SCAN, with Bader's analysis of the density", "program": "our DFT code", "known_error": "In our tests on over 100 crystals, our DFT code's and VASP's mean charges of an element differed by 0.01 e in the median, and by about 0.3 e at most, in perchlorates, where our DFT code's match a calculation with all the electrons."}, "notes": ["A Bader charge is not an oxidation state: in a salt it's usually smaller, and in an alloy it also counts how the atoms share the space.", "Our own script averages the atoms' charges, and gives any maximum of the density on a bond between two like atoms of a non-metal or metalloid to those atoms.", "Electrons between the atoms, as in an electride, count as an atom's unless the density has a maximum there.", "The values leave out spin–orbit coupling."], "structure": {"cell": {"a": 4.966}, "sites": [["W", "6c", 0.25, 0, 0.5], ["Ga", "2a", 0, 0, 0]], "relaxed_in": "r²SCAN", "starting_structure": "a calculated one from the Alexandria database"}, "values": {"mean_charges_e": {"W": 0.04, "Ga": -0.12}, "mean_basin_volumes_Å3": {"W": 16.2, "Ga": 12.7}}, "ground_state": {"method": "r²SCAN", "program": "our DFT code", "energy_above_hull_meV_per_atom": 71, "magnetic_order": "none"}, "run_times": {"this_property": ["Our DFT code, r²SCAN single point with Bader charges (8 atoms, 686 k-points): 21 s on 4 vCPUs (AMD EPYC)."]}}